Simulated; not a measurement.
{"formula": "Tl2ScNpS4", "space_group": "P2/m", "property": "refractive index and optical absorption", "method": {"name": "r²SCAN+rVV10 by independent particles, moved to HSE06's gap, without excitons, local fields, phonons or spin–orbit coupling", "program": "dft", "known_error": "In our test on PbTe, whose gap spin–orbit coupling nearly closes, this method falsely made it a solar cell of 28% efficiency."}, "notes": ["Spin–orbit coupling, which is left out, splits a partly filled f shell, and may change the gap and this spectrum markedly.", "The onsets share the error of HSE06's gap. We have no test on such magnets, and in our tests on four magnetic dioxides of actinides HSE06 missed the measured gap by 0.3 eV on average.", "The remaining notes are on the crystal's structure and ground state.", "A partly filled 5f shell has several states in r²SCAN, and a calculation can end in one that is up to 0.1 eV per atom above the lowest, with another gap and another ranking of the magnetic orders.", "The ground state's moments on neptunium are the spins alone, without the orbital moments that spin–orbit coupling brings. The real moments on neptunium, and their order, may be quite different, or they may vanish.", "r²SCAN puts the filled 5f levels of neptunium too high and the empty ones too low, so the real gap may be much wider than r²SCAN's.", "With spin–orbit coupling a gap in r²SCAN+rVV10 is usually too narrow, so it needn't be nearer the real one than the gap without.", "r²SCAN+rVV10 can choose the wrong magnetic order, or give one to a crystal that really has none."], "caution": "Some of these results are doubtful; see the notes after them.", "values": {"refractive_index_at_long_wavelengths": 2.87, "electronic_permittivity": 8.22, "refractive_index_at_589_nm": 3.23, "refractive_index_at_589_nm_by_polarisation": {"along b": 2.95, "nearly perpendicular to the ab plane": 3.16, "at 7° from a": 3.68}, "birefringence_at_long_wavelengths": 0.227, "birefringence_at_589_nm": 0.721, "abbe_number": null, "onset_of_direct_absorption_at_1_per_μm_eV": 1.38, "onset_above_band_gap_eV": 0.36, "onset_of_direct_absorption_at_10_per_μm_eV": 1.97, "direct_absorption_at_589_nm_per_μm": 16, "efficiency_of_an_ideal_solar_cell_0.5_μm_thick_by_direct_absorption_percent": 20.0}, "structure": {"cell": {"a": 6.836, "b": 3.94, "c": 7.749, "beta": 106.95}, "sites": [["Tl", "1a", 0, 0, 0], ["Tl", "1e", 0.5, 0.5, 0], ["Sc", "1f", 0, 0.5, 0.5], ["Np", "1g", 0.5, 0, 0.5], ["S", "2m", 0.2153, 0, 0.6926], ["S", "2n", 0.249, 0.5, 0.3005]], "relaxed_in": "r²SCAN+rVV10", "starting_structure": "a calculated one from the Alexandria database"}, "ground_state": {"method": "r²SCAN+rVV10", "program": "dft", "energy_above_hull_meV_per_atom": 25, "magnetic_order": "antiferromagnetic"}, "notes_on_the_results": {"notes": ["Spin–orbit coupling takes much of r²SCAN+rVV10's gap, so this spectrum, which lacks it, may be far from the real one.", "Every transition is moved up by 0.73 eV, which makes the least direct gap 1.38 eV, as in HSE06. The band gap in HSE06 is 1.02 eV, and without phonons nothing is absorbed between the two.", "The transition across r²SCAN+rVV10's least direct gap is weak: its Kane energy 2|p|²/m is 0.29 eV, as a mean over polarisations. The first transition at that point whose mean Kane energy is 1 eV or more lies 0.56 eV higher.", "Some polarisation reaches 1 per μm at 1.38 eV, and at 2.01 eV all of them do, a spread of 0.64 eV. The first polarisation lies along b and the last nearly perpendicular to the ab plane, 90° apart. In between, the strongest absorption falls back to 1.5 per μm, at 1.86 eV.", "Up to 8 eV, the mean ε₂, smoothed by 0.1 eV, has peaks of 1.7 at 1.5 eV, 5.4 at 2.5 eV and 13 at 4.8 eV.", "Light of 589 nm lies above the direct gap, so the index there is the real part of a complex one, which we haven't tested and which can change fast with the wavelength. The mean index doesn't rise from 656 nm to 486, where it is 3.46 and 2.84, so it has no Abbe number.", "Sunlight (AM1.5G) offers 47.2 mA/cm² above the band gap of 1.02 eV, of which a film 500 nm thick on a mirror, with no reflection at its front, absorbs 30.4 by direct transitions. With only the radiative loss of a perfect absorber with that gap, a film's efficiency would be 20.0%. With so indirect a gap a real film also absorbs with a phonon's help, as silicon does, and could be far more efficient. That is as uncertain as the absorption near the edge.", "The shift exceeds the gap that it corrects, so the strength of the absorption near the edge is uncertain. Where that absorption is strong, the index is uncertain too, even at long wavelengths. In a magnet one shift for all transitions is crude, and those within an ion's own shell, which colour many such crystals, are missing. With Tl and Np, spin–orbit coupling could lower the edge by anything from almost nothing to about 1.2 eV, and no value from this spectrum is corrected for that. If p, d or f levels of Tl and Np form a band edge, spin–orbit coupling mixes them, which can brighten a weak or forbidden transition, though not one that parity forbids, and can shrink the spread between polarisations. r²SCAN+rVV10 misplaces the f levels of Np, so the transitions from or to them are unreliable."]}, "run_times": {"this_property": ["HSE06 single point with band energies (16 atoms, 30 k-points, bands at 7 k-points, spin-polarised): 26 min on 16 vCPUs (Intel Xeon).", "HSE06 single point with band energies (16 atoms, 30 k-points, bands at 7 k-points, spin-polarised): 12 min on 32 vCPUs (Intel Xeon).", "PBEsol+U single point, 2 runs (16 atoms, 8 k-points, spin-polarised): 17 s to 2.4 min each on 4 vCPUs (Intel Xeon).", "PBEsol+U search for the lowest filling of the orbitals (16 atoms, 8 k-points, spin-polarised, light settings): 2.4 min on 4 vCPUs (Intel Xeon).", "r²SCAN+rVV10 single point with independent-particle optics, 2 runs (16 atoms, 100 k-points, spin-polarised): 94 s (1 k-point for the optics, 59 empty bands) and 16 min (107 empty bands, k·p interpolation between the k-points) on 16 vCPUs (Intel Xeon).", "Together these used 18 vCPU-hours."]}}